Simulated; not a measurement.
{"title": "On fluorinated anatase TiO₂(101), with 10.3 F per nm², one Ti atom takes 3 HCOO in exchange for the surface's halide", "sort": "ligand exchange", "process": "A model of a step in thermal atomic layer etching. Materials and reagents are varied systematically, so this pair needn't be a known or workable etch.", "surface": "fluorinated anatase TiO₂(101), with 10.3 F per nm². The reacting atom is one of the top Ti atoms, chosen for its bonds to F. It starts with 4 O and 2 F as neighbours, of which 1 F is terminal.", "notation": "Each energy is that of its equation's right side less the left, so it's negative where energy is released. What isn't in square brackets is a gas.", "series": [{"series": "On fluorides and fluorinated surfaces, a metal atom takes 3 HCOO in exchange for the surface's halide", "what_changes": "the surface", "here": "fluorinated anatase TiO₂(101), with 10.3 F per nm²"}, {"series": "On fluorinated anatase TiO₂(101), with 10.3 F per nm², one Ti atom takes 3 of an anionic ligand in exchange for the surface's halide", "what_changes": "the ligand", "here": "HCOO"}, {"series": "On fluorinated anatase TiO₂(101), with 10.3 F per nm², one Ti atom takes one HCOO after another", "what_changes": "their number", "here": 3}], "method": {"slab": "The slab was cut from the bulk crystal, with 4 corrugated layers, of which the lowest is held. Some of the top layer's O were each exchanged for two F, at places that were sought with the learned potential PET-MAD and ranked in r²SCAN+rVV10. Its back has the same ending, which is held too. For this record DFT relaxed all but the 42 held atoms of the slab's 156 (Ti₄₈O₈₄F₂₄), in a periodic cell of 11.33 by 10.25 Å at 90° (1.16 nm²) that is 35 Å high.", "dft": "Plane-wave PAW DFT in our DFT code, with a cutoff of 570 eV (around which the plane waves fade out), a 2×2 mesh of k-points shifted from Γ by 0.5 and 0.5 of a step, Gaussian smearing of 0.02 eV and a dipole correction. Each gas is one molecule in a box, at the same cutoff. Structures were converged on r²SCAN+rVV10's own forces, to 0.03 eV/Å unless a doubt says otherwise, by our optimiser, in which a learned potential only chooses the next point. Each energy is then a single point with a search for lower electronic states, magnetic ones included. The values in HSE06-D3(BJ), rev-vdW-DF2, RPBE and ωB97M-V are such single points on r²SCAN+rVV10's structures, and not those methods' own minima or saddles. RPBE has no dispersion term, so can put a state that dispersion binds, as it does a large adsorbed molecule, far too high.", "search": "Each changed surface was searched with the potential PET-MAD-S 1.6, learned from r²SCAN without spin, with D3(BJ) added, in 432 to 576 relaxations from random starts, short hot dynamics, ligands placed anew and hops of anions. Only forms in which every ligand is whole and bonded to the reacting atom, and no other metal atom has moved by over 1.6 Å, were counted. Those counts include a deeper search, from new starts and with more moves of anions, for the surface with 2 HCOO on its Ti atom and 2 F fewer, the surface with 3 HCOO on its Ti atom and 3 F fewer and the surface without its Ti atom and 4 F. The vacancy was also searched without the limit on moves, which found nothing over 0.1 eV below the given form. More starts were then made from these states' forms and their relatives' (with other ligands, or more or fewer, on this slab or a like one), and most were first relaxed and ranked with a second learned potential. Such a start led DFT to the given form of [the surface with 3 HCOO on its Ti atom and 3 F fewer] and [the surface without its Ti atom and 4 F]. This record's counts and times leave out that ranking, and the starts that weren't kept. Molecules' shapes and spins were searched with the learned potential OrbMol-v2. DFT relaxed the lowest one or few of each, and its own lowest is given. A lower form may exist."}, "known_errors": ["This sort missed our check against the temperatures at which chlorosilanes and TiCl₄ begin to etch fluoride powders, which tests only an order. Over 17 cases, the energy of an atom's whole removal from one flat face in r²SCAN+rVV10 put 28 of 38 like pairs (74%) in the measured order, where the mark was 75% and chance gives 50%. Those cases rest on seven slabs, and no other ligand or sort of surface was tested.", "A search with twice the effort and another seed led DFT to a form of one of the changed surfaces over 0.1 eV lower in 11 of 46 repeated cases (by up to 1.33 eV). Those repeats were made without any deeper search. On halides, slabs with 1.5 to 2.1 times the atoms changed 12 cases' energies by 0.076 eV on average (2.1% of their mean size), and by at most 0.22. VASP, on the same structures and where it found the same total moments, changed 26 cases' energies by 0.035 eV on average (1.3% of their mean size), and by at most 0.18. A finer k-mesh changed 24 cases' energies by 0.007 eV on average (0.2% of their mean size), and by at most 0.08.", "With two or more ligands on the atom, one search alone can miss a far lower form. ", "Molecules and crystals passed our check of the changes between like cases, against measured or tabulated enthalpies, which include the vibrations that these energies lack. r²SCAN+rVV10's mean errors, with their shares of the enthalpies' mean size, were 0.17 eV (5%) for 19 sublimations of halides, 0.10 eV (9%) for 13 gaseous dimers and adducts, 0.31 eV (33%) for 9 gas reactions that each exchange two to four F for Cl (half of it from InF₃ alone) and 0.33 eV (35%) for 4 reactions that form gaseous acetylacetonates. In the first two groups its values mostly lie above the enthalpies. On r²SCAN+rVV10's structures the four shares were 4, 8, 50 and 52% in HSE06-D3(BJ); 11, 10, 39 and 46% in rev-vdW-DF2; 43, 42, 41 and 53% in RPBE; 4, 5, 35 and 24% in ωB97M-V.", "Energies are electronic ones, extrapolated to no smearing, with no zero-point, thermal or entropy terms and no spin–orbit coupling. They hold for this slab and coverage, and the slab's size wasn't varied for this case.", "These are differences between minima. No barrier was calculated, nor any decomposition of the ligands, and each gas is the one written molecule, though some would condense or form larger ones."], "values": [{"quantity": "energy to take up the last ligand from its acid", "definition": "[the surface with 2 HCOO on its Ti atom and 2 F fewer] + HCOOH → [the surface with 3 HCOO on its Ti atom and 3 F fewer] + HF", "eV": {"r²SCAN+rVV10": 0.29, "HSE06-D3(BJ)": 0.1, "rev-vdW-DF2": 0.2, "RPBE": 0.02, "ωB97M-V": 0.17}, "agreement": "The 4 methods with dispersion agree on the sign, and span 0.19 eV, or 66% of r²SCAN+rVV10's value."}, {"quantity": "energy for the atom to leave with its ligands", "definition": "[the surface with 3 HCOO on its Ti atom and 3 F fewer] → [the surface without its Ti atom and 4 F] + TiF(HCOO)₃", "eV": {"r²SCAN+rVV10": 3.51, "HSE06-D3(BJ)": 3.76, "rev-vdW-DF2": 3.02, "RPBE": 1.32, "ωB97M-V": 3.65}, "agreement": "The 4 methods with dispersion agree on the sign, and span 0.74 eV, or 21% of r²SCAN+rVV10's value. RPBE, without dispersion, has the same sign as r²SCAN+rVV10."}, {"quantity": "energy for the atom to leave as its plain halide", "definition": "[the starting surface] → [the surface without its Ti atom and 4 F] + TiF₄", "eV": {"r²SCAN+rVV10": 3.5, "HSE06-D3(BJ)": 3.53, "rev-vdW-DF2": 2.78, "RPBE": 1.11, "ωB97M-V": 3.47}, "agreement": "The 4 methods with dispersion agree on the sign, and span 0.75 eV, or 21% of r²SCAN+rVV10's value. RPBE, without dispersion, has the same sign as r²SCAN+rVV10."}, {"quantity": "energy of the whole removal from this site", "definition": "[the starting surface] + 3 HCOOH → [the surface without its Ti atom and 4 F] + TiF(HCOO)₃ + 3 HF", "eV": {"r²SCAN+rVV10": 4.52, "HSE06-D3(BJ)": 4.72, "rev-vdW-DF2": 4.0, "RPBE": 2.93, "ωB97M-V": 4.59}, "agreement": "The 4 methods with dispersion agree on the sign, and span 0.72 eV, or 16% of r²SCAN+rVV10's value. RPBE, without dispersion, has the same sign as r²SCAN+rVV10."}], "notes": ["With 3 HCOO, 1 of the surface's own O has changed site. That state's energy includes this, on which the methods can differ much.", "With 3 HCOO, the Ti atom has moved 2.8 Å from its site, and is already partly removed.", "Around the vacancy, 1 of the surface's own O has changed site. That state's energy includes this, on which the methods can differ much."], "states": {"about": "All of these are r²SCAN+rVV10's, unless a key names another method. An atom's number is its place in the cell, and a bonded neighbour is any atom within about 1.3 times the sum of the covalent radii. A slab's gap and edges are those of the whole thin slab at its k-points, surface states and underside included, so they aren't the material's own. Those points omit Γ, so they can overstate even the slab's gap, and serve only to compare states. Where a molecule has no bound empty level, its LUMO is a state of its box. The dipole is the whole cell's, and is positive where its positive end is on top. Numbers differ from state to state. Positions are those of the reacting atom, its ligands and their bonded neighbours, or of the atoms around a vacancy, with the vacuum along +z.", "each": [{"state": "the starting surface", "formula": "Ti₄₈O₈₄F₂₄", "bonded_neighbours_Å": {"Ti144": "F156 1.75, F150 1.99, O138 1.93, O137 1.93, O131 1.97, O118 2.07"}, "bonds_that_tie_it_to_the_surface_Å": {"Ti144": [1.93, 1.93, 1.97, 1.99, 2.07]}, "bader_charges_e": {"Ti144": 2.42}, "gap_eV": {"r²SCAN+rVV10": 2.98, "HSE06-D3(BJ)": 4.13}, "band_edges_from_the_vacuum_eV": {"r²SCAN+rVV10": {"highest_filled": -9.61, "lowest_empty": -6.63}, "HSE06-D3(BJ)": {"highest_filled": -10.48, "lowest_empty": -6.35}}, "dipole_e_Å": -0.02, "positions_Å": "O118 7.54 7.32 17.61; O131 7.54 4.38 18.50; O137 9.43 5.88 19.04; O138 5.65 5.88 19.03; Ti144 7.54 6.17 19.33; F150 7.54 8.07 19.91; F156 7.54 5.75 21.02"}, {"state": "the surface with 2 HCOO on its Ti atom and 2 F fewer", "formula": "Ti₄₈C₂H₂O₈₈F₂₂", "other_starts_relaxed_by_dft_lie_higher_by_eV": [0.12, 0.13, 0.23], "bonded_neighbours_Å": {"Ti144": "F154 1.74, O138 1.94, O137 2.06, O131 2.09, O155 2.17, O159 2.18, O161 2.22, C160 2.58"}, "bonds_that_tie_it_to_the_surface_Å": {"Ti144": [1.94, 2.06, 2.09]}, "ligands'_bonds_to_metal_atoms_Å": ["HCOO: O155–Ti144 2.17, O157–Ti140 1.94", "HCOO: O159–Ti144 2.18, O161–Ti124 2.10, O161–Ti144 2.22"], "rise_from_its_starting_place_Å": 0.7, "bader_charges_e": {"Ti144": 2.38, "O155": -1.21, "O157": -1.2, "O159": -1.17, "O161": -1.26, "sum over the ligands": -1.17}, "gap_eV": {"r²SCAN+rVV10": 2.76, "HSE06-D3(BJ)": 3.94}, "dipole_e_Å": 0.55}, {"state": "the surface with 3 HCOO on its Ti atom and 3 F fewer", "formula": "Ti₄₈C₃H₃O₉₀F₂₁", "other_starts_relaxed_by_dft_lie_higher_by_eV": [0.14, 0.29, 0.45, 0.47], "bonded_neighbours_Å": {"Ti144": "O137 1.71, O160 1.98, O154 1.99, O164 2.04, F150 1.76"}, "bonds_that_tie_it_to_the_surface_Å": {"Ti144": [1.71]}, "ligands'_bonds_to_metal_atoms_Å": ["HCOO: O154–Ti144 1.99, O156–Ti140 2.02", "HCOO: O158–Ti141 2.02, O160–Ti144 1.98", "HCOO: O162–Ti143 1.98, O164–Ti144 2.04"], "rise_from_its_starting_place_Å": 2.36, "bader_charges_e": {"Ti144": 2.38, "O154": -1.26, "O156": -1.22, "O158": -1.23, "O160": -1.26, "O162": -1.25, "O164": -1.24, "sum over the ligands": -1.89}, "gap_eV": {"r²SCAN+rVV10": 2.93, "HSE06-D3(BJ)": 4.09}, "band_edges_from_the_vacuum_eV": {"r²SCAN+rVV10": {"highest_filled": -7.64, "lowest_empty": -4.71}, "HSE06-D3(BJ)": {"highest_filled": -8.42, "lowest_empty": -4.33}}, "dipole_e_Å": 1.22, "positions_Å": "O137 7.57 8.38 20.13; Ti140 3.92 6.19 19.18; Ti141 11.43 6.19 19.18; Ti143 9.37 11.29 19.17; Ti144 7.73 7.69 21.69; F150 6.91 8.64 22.92; O154 6.22 6.41 21.67; C155 5.14 5.80 21.90; O156 4.14 5.76 21.14; H157 5.06 5.24 22.84; O158 11.03 5.70 21.10; C159 10.09 5.61 21.92; O160 8.96 6.15 21.84; H161 10.28 4.97 22.80; O162 9.39 10.60 21.03; C163 9.95 9.77 21.79; O164 9.43 8.69 22.19; H165 10.96 10.00 22.16"}, {"state": "HCOOH", "formula": "CH₂O₂", "bonded_neighbours_Å": {"H1": "O2 0.97"}, "bader_charges_e": {"H1": 0.59, "O4": -1.21}}, {"state": "HF", "formula": "HF", "bonded_neighbours_Å": {"H1": "F2 0.92"}, "bader_charges_e": {"H1": 0.72, "F2": -0.72}}, {"state": "the surface without its Ti atom and 4 F", "formula": "Ti₄₇O₈₄F₂₀", "other_starts_relaxed_by_dft_lie_higher_by_eV": [0.09, 0.11, 0.27], "bonded_neighbours_Å": {"F151": "Ti123 1.98, Ti141 2.00", "O138": "Ti121 1.79, Ti140 1.85", "O118": "Ti124 1.79, Ti108 1.86", "O131": "Ti123 1.77, Ti121 1.84", "Ti123": "O131 1.77, O111 1.88, O115 1.97, O130 2.08, F151 1.98, F147 1.98", "Ti124": "O114 1.78, O118 1.79, O129 1.93, O127 1.93, O135 2.14", "Ti140": "O120 1.80, O137 1.84, O138 1.85, O134 1.94, O128 2.07", "Ti141": "F148 1.76, F151 2.00, F144 2.04, O134 1.86, O130 1.89, O117 2.06"}, "gap_eV": {"r²SCAN+rVV10": 2.94, "HSE06-D3(BJ)": 4.1}, "dipole_e_Å": 0.5, "positions_Å": "O118 18.85 7.41 17.59; Ti123 9.31 3.95 18.30; Ti124 18.87 9.12 18.12; O131 7.54 3.99 18.49; O138 16.89 5.73 19.19; Ti140 15.12 6.24 19.05; Ti141 11.41 6.06 19.31; F151 9.44 5.80 19.01"}, {"state": "TiF(HCOO)₃", "formula": "TiC₃H₃O₆F", "bonded_neighbours_Å": {"Ti1": "F2 1.75, O3 2.05, O7 2.05, O11 2.07, O13 2.09, O9 2.12, O5 2.12, C12 2.41, C8 2.43, C4 2.43"}, "bader_charges_e": {"Ti1": 2.36, "F2": -0.59, "O3": -1.18, "O5": -1.19, "O7": -1.18, "O9": -1.19, "O11": -1.17, "O13": -1.21}, "homo_lumo_gap_eV": {"r²SCAN+rVV10": 4.13, "HSE06-D3(BJ)": 5.58}, "positions_Å": "Ti1 8.59 7.56 7.31; F2 7.98 6.21 6.37; O3 7.92 9.14 6.20; C4 6.80 9.11 6.79; O5 6.63 8.27 7.71; H6 6.00 9.80 6.50; O7 10.25 8.07 6.22; C8 10.95 7.21 6.84; O9 10.40 6.54 7.75; H10 12.00 7.05 6.57; O11 8.22 6.78 9.20; C12 8.69 7.83 9.71; O13 9.12 8.74 8.94; H14 8.73 7.94 10.80"}, {"state": "TiF₄", "formula": "TiF₄", "bonded_neighbours_Å": {"Ti1": "F4 1.75, F5 1.75, F3 1.75, F2 1.75"}, "bader_charges_e": {"Ti1": 2.42, "F5": -0.61}}]}, "run_times": ["r²SCAN+rVV10 relaxation in our DFT code, with the learned potential PET-MAD choosing the steps, 18 runs (151 to 165 atoms): 128 to 523 s each on 16 vCPUs (AMD EPYC, AMD EPYC 9755, Intel Xeon).", "r²SCAN+rVV10 single point in our DFT code, with a search for lower electronic states, 18 runs (151 to 165 atoms): 358 to 1,067 s each on 16 vCPUs (AMD EPYC, AMD EPYC 9755, Intel Xeon, Intel Xeon 6975P-C).", "search for low forms with the learned potential PET-MAD and D3(BJ), 9 runs (151 to 165 atoms): 2,845 to 5,067 s each on 16 vCPUs (AMD EPYC, Intel Xeon).", "search for low forms with the learned potential PET-MAD and D3(BJ) (156 atoms): 3,564 s on 32 vCPUs (AMD EPYC).", "rev-vdW-DF2 single point in our DFT code, with a search for lower electronic states, 5 runs (151 to 165 atoms): 239 to 505 s each on 16 vCPUs (AMD EPYC, AMD EPYC 9755, Intel Xeon).", "RPBE single point in our DFT code, with a search for lower electronic states, 5 runs (151 to 165 atoms): 227 to 451 s each on 16 vCPUs (AMD EPYC, AMD EPYC 9755).", "HSE06-D3(BJ) single point in our DFT code, with a search for lower electronic states (156 atoms): 48 s on one H200.", "ωB97M-V single point in our DFT code, with a search for lower electronic states (156 atoms): 125 s on one H200.", "HSE06-D3(BJ) single point in our DFT code, with a search for lower electronic states, 4 runs (151 to 165 atoms): 53 to 55 s each on one H100.", "ωB97M-V single point in our DFT code, with a search for lower electronic states, 4 runs (151 to 165 atoms): 136 to 154 s each on one H100.", "search for a molecule's low forms with the learned potential OrbMol-v2, 4 runs (2 to 14 atoms): 11 to 34 s each on 8 vCPUs (AMD EPYC, Intel Xeon).", "r²SCAN+rVV10 relaxation of a molecule in our DFT code, with the learned potential OrbMol-v2 choosing the steps, 4 runs (2 to 14 atoms): 12 to 35 s each on 16 vCPUs (AMD EPYC).", "r²SCAN+rVV10 single point of a molecule in our DFT code, with a search for lower electronic states, 3 runs (2 to 5 atoms): 32 to 60 s each on 8 vCPUs (AMD EPYC).", "rev-vdW-DF2 single point of a molecule in our DFT code, with a search for lower electronic states, 3 runs (2 to 5 atoms): 18 to 32 s each on 8 vCPUs (AMD EPYC).", "RPBE single point of a molecule in our DFT code, with a search for lower electronic states, 3 runs (2 to 5 atoms): 9 to 19 s each on 8 vCPUs (AMD EPYC).", "HSE06-D3(BJ) single point of a molecule in our DFT code, with a search for lower electronic states, 2 runs (2 to 5 atoms): 19 to 28 s each on 8 vCPUs (AMD EPYC).", "ωB97M-V single point of a molecule in our DFT code, with a search for lower electronic states, 2 runs (2 to 5 atoms): 66 to 72 s each on 8 vCPUs (AMD EPYC).", "r²SCAN+rVV10 single point of a molecule in our DFT code, with a search for lower electronic states (14 atoms): 112 s on 16 vCPUs (Intel Xeon).", "rev-vdW-DF2 single point of a molecule in our DFT code, with a search for lower electronic states (14 atoms): 42 s on 16 vCPUs (Intel Xeon 6975P-C).", "RPBE single point of a molecule in our DFT code, with a search for lower electronic states (14 atoms): 136 s on 16 vCPUs (Intel Xeon).", "HSE06-D3(BJ) single point of a molecule in our DFT code, with a search for lower electronic states (14 atoms): 12 s on one H100.", "ωB97M-V single point of a molecule in our DFT code, with a search for lower electronic states (14 atoms): 19 s on one H100.", "HSE06-D3(BJ) single point of a molecule in our DFT code, with a search for lower electronic states (5 atoms): 11 s on one H200.", "ωB97M-V single point of a molecule in our DFT code, with a search for lower electronic states (5 atoms): 10 s on one H200."]}